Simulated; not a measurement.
{"formula": "Sc0.733Zr0.267N", "space_group": "Fm-3m", "property": "random alloy", "of": {"alloy": "Sc1-xZrxN", "x": 0.267}, "method": {"name": "r²SCAN on a special quasirandom cell of 60 atoms, at 0 K and without the entropy of mixing", "program": "The DFT code, and icet 4.0 for the arrangement", "known_error": "We have no test on such alloys, and in our tests on six alloys of two metals, the mixing energy missed the measured or fitted one by 17 meV per atom on average, and by 48 in Cu–Au."}, "notes": ["Sc and Zr differ by an odd number of valence electrons. The cell has no spin and no defect to compensate that, where a real alloy may trap or compensate its carriers.", "Neither end member was found to have moments, and the cell was calculated without spin.", "The distances are means over each shared site's 6 nearest atoms.", "The formation energy is relative to hcp Sc (ferromagnetic in r²SCAN, unlike the real metal; the moments lower it by about 40 meV per atom), ω-Zr (lower in r²SCAN than its usual form) and N₂ molecules.", "Our list of phases has no other structure of this formula, so none was compared."], "caution": "Some of these results are doubtful; see the notes after them.", "structure": {"cell": {"a": 4.519}, "sites": [[{"Sc": 0.733, "Zr": 0.267}, "4a", 0, 0, 0], ["N", "4b", 0.5, 0.5, 0.5]], "relaxed_in": "r²SCAN", "starting_structure": "one between the relaxed ScN and ZrN, both begun in the structure of ScN, which is a measured one from the Crystallography Open Database"}, "values": {"mixing_energy_meV_per_atom": -40.7, "interaction_parameter_eV_per_shared_site": -0.417, "formation_energy_eV_per_atom": -2.156, "density_g_per_cm3": 5.13, "volume_Å3_per_atom": 11.54, "volume_above_vegards_law_percent": -0.1, "mean_nearest_neighbour_distances_Å": {"Sc–N": 2.26, "Zr–N": 2.26}}, "ground_state": {"method": "r²SCAN", "program": "dft", "energy_above_hull_meV_per_atom": 4}, "notes_on_the_results": {"notes": ["The cell has no gap in r²SCAN, so HSE06 wasn't run.", "Among measured and predicted phases the hull is of Sc3ZrN4 (Cmmm) and Sc2ZrN3 (Immm), and lies 45 meV per atom below the end members in this structure, from which the mixing energy is taken.", "The mixing energy takes the end members on the cell's own k-points, and would be −41.0 meV per atom with them on their usual meshes. In our tests on small cells of metals, the k-points left errors of up to 4 meV per atom in the mixing energy.", "The structure is the supercell's average, in ScN's symmetry, and the atoms lie up to 0.05 Å from its sites. A learned potential took the relaxation's first steps, and DFT finished it."]}, "run_times": {"this_property": ["r²SCAN single point, 11 runs (2 atoms): from 1 s (7×7×7 k-mesh, spin-polarised) to 20 s (4,500 k-points) on 4 vCPUs, summing to 45 s.", "r²SCAN single point (60 atoms, 150 k-points): 4.5 min on 16 vCPUs (AMD EPYC).", "r²SCAN relaxation, 3 runs (2 atoms, 4 steps): from 2 s (9×9×9 k-mesh) to 7 s (20×20×20 k-mesh) on 4 vCPUs, summing to 14 s.", "r²SCAN relaxation (60 atoms, 4×4×4 k-mesh, 5 steps): 10 min on 16 vCPUs (AMD EPYC).", "r²SCAN single point with band energies, 3 runs (2 atoms): from 1 s (10×10×10 k-mesh, bands at 12 k-points) to 4 s (12×12×12 k-mesh, bands at 256 k-points) on 4 vCPUs (Intel Xeon), summing to 7 s.", "The learned potential PET-MAD, first guess at the structure, which DFT may not use (2 atoms): 12 s on 4 vCPUs (AMD EPYC).", "The learned potential PET-MAD, relaxations of the shaken end members, with the choice of their supercell (60 atoms): 30 s on 4 vCPUs (AMD EPYC).", "icet and the learned potential PET-MAD, search for a special quasirandom structure, and its relaxation to start DFT from (60 atoms): 26 s on 4 vCPUs (AMD EPYC).", "Together these used 4.1 vCPU-hours.", "Its runs, timed or not, include those on its pure end members."]}}